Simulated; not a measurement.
{"formula": "Ba4Fe3O10", "space_group": "I4/mmm", "property": "orbital make-up of the electronic states", "method": {"name": "r²SCAN+U (U = 2.5 eV on Fe), with Löwdin's projections of the states", "program": "our DFT code", "known_error": "In our tests on eleven compounds of Cr to Ni, VASP's U, which acts on other orbitals than our DFT code's, gave the d states 1 to 9 points more of the valence edge, in one made the lowest empty state another band's, and moved the d states' centre up by up to 0.4 eV and the anion's p down by up to 0.6 in the five where those were compared, while another choice of orbitals often changes a share by 10 to 60% of itself."}, "notes": ["Our DFT code projects the states on free atoms' orbitals, made orthogonal by Löwdin's method, and our own script averages over energy, so counts and shares are approximate.", "A shell's centre is the mean energy of the middle 80% of its filled states, over all its element's atoms, and its marks are the means around their 10% and 90% points. Its count includes its share of the bonds, so a formally empty shell has one too.", "What a shell has below the lowest energy that is counted, as in the 2s bands of N, O and F, is left out, so its count can be short.", "Energies are from the Fermi level, and states are counted down to −12 eV, or −17 for Ba 5p. A shell may have gaps between its marks, so its centre is a mean and needn't be a level. Weight in a distant band can pull a mark far out, and the centre too.", "The U lowers the filled states of the shell that it acts on and raises the empty ones, so these figures depend on its size.", "Densities of states are of both spins, and are converged to about 5%, except beside narrow peaks and in dips. Those at the Fermi level are averaged over about 0.1 eV, so beside a steep edge they take in its tail.", "The rest of the states lies in shells that aren't named, such as most elements' outer s, or in no orbital, as between the atoms. Most metals' empty p shells aren't projected on, so their neighbours' counts and shares take in part of that weight.", "The empty d shell of Ba is projected on for the shares, and not for the counts.", "The d shell of Ba is wide enough to take in part of the neighbours' states, so its weight at the Fermi level can be too high.", "These states are calculated without spin–orbit coupling, which would split Ba 5p.", "The remaining notes are on the crystal's structure and ground state.", "r²SCAN+U can choose the wrong magnetic order, or give one to a crystal that really has none."], "caution": "The crystal's structure or ground state is in some doubt; see the notes after the results.", "values": {"filled_shells": {"Ba 5p": {"electrons_per_atom": 5.9, "centre_eV": -10.42, "lower_mark_eV": -11.1, "upper_mark_eV": -8.5}, "Fe 3d": {"electrons_per_atom": 5.7, "centre_eV": -5.89, "lower_mark_eV": -7.0, "upper_mark_eV": -2.3}, "O 2p": {"electrons_per_atom": 5.2, "centre_eV": -2.15, "lower_mark_eV": -5.2, "upper_mark_eV": -0.7}}, "states_at_the_fermi_level_per_eV_per_atom": 0.12, "mean_states_per_eV_per_atom_in_ranges_from_the_fermi_level": {"−1.5 to 0 eV": 0.86, "−0.3 to 0 eV": 0.21, "0 to 0.3 eV": 0.095, "0 to 1.5 eV": 0.13}, "shares_at_the_fermi_level_percent": {"O 2p": 78, "Fe 3d": 15, "Ba 5d": 1, "the rest": 5}, "states_at_the_fermi_level_per_eV_per_atom_of_its_element": {"Ba 5d": 0.004, "Fe 3d": 0.11, "O 2p": 0.16}}, "structure": {"cell": {"a": 3.98, "c": 28.997}, "sites": [["Ba", "4e", 0, 0, 0.2991], ["Ba", "4e", 0, 0, 0.4321], ["Fe", "2a", 0, 0, 0], ["Fe", "4e", 0, 0, 0.137], ["O", "4c", 0, 0.5, 0], ["O", "4e", 0, 0, 0.0708], ["O", "4e", 0, 0, 0.2028], ["O", "8g", 0, 0.5, 0.1375]], "relaxed_in": "r²SCAN+U (U = 2.5 eV on Fe)", "starting_structure": "a calculated one from the Alexandria database"}, "ground_state": {"method": "r²SCAN+U", "program": "our DFT code", "energy_above_hull_meV_per_atom": 24, "magnetic_order": "ferromagnetic"}, "notes_on_the_results": {"notes": ["Within 1.5 eV of the Fermi level the density of states, per eV and atom and averaged over about 0.1 eV, is highest (1.27) at −1.20 eV. It stays above half of that from −2.48 to −0.48 eV, which reaches beyond those 1.5 eV. Within 1.5 eV of the Fermi level it is lowest (0.087) at +0.35 eV.", "The remaining notes are on the crystal's structure and ground state.", "Another structure of this formula, one built by analogy with a form of Ba₄Ru₃O₁₀, in space group Cmce, lies 10 meV per atom below the crystal.", "The Fe ions lie on a symmetry axis and, by a rough count from the net moment, may have their d level partly filled, and no run started from a Jahn–Teller distortion that alternates from ion to ion. So r²SCAN+U could have missed a gap that needs such a distortion, or an order of the orbitals or charges.", "The electrons with a U may settle in several states, and this is the lowest that a search found in this cell.", "The crystal comes out as a metal with its U, which suits insulators: a U favours moments, and an order of charges or orbitals that would open a gap can be missed."]}, "run_times": {"this_property": ["Our DFT code, r²SCAN+U single point with density of states, 2 runs (17 atoms, 9×9×9 k-mesh, 17×17×17 k-mesh for the density of states, spin-polarised): 2.1 to 2.9 min each on 16 vCPUs (Intel Xeon).", "Of these, the runs added for the analysis of the shells (methods run: r²SCAN+U) used 33 vCPU-minutes.", "Of these, the runs added for the analysis of the Fermi level (methods run: r²SCAN+U) used 46 vCPU-minutes.", "A calculation may also rest on runs that weren't added for it."]}}